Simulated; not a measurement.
{"formula": "Ca2LaGaO", "space_group": "P4/mmm", "property": "orbital make-up of the electronic states", "method": {"name": "r²SCAN, with Löwdin's projections of the states", "program": "our DFT code", "known_error": "In our tests on 61 crystals, our DFT code and VASP agreed within 0.05 eV on a centre and 1 point on a share nine times in ten, but another choice of orbitals often changes a share by 10 to 60% of itself, and typically moves a centre by 0.1 eV, or by 0.3 for an early metal's d and 0.7 for a metal's p."}, "notes": ["Our DFT code projects the states on free atoms' orbitals, made orthogonal by Löwdin's method, and our own script averages over energy, so counts and shares are approximate.", "A shell's centre is the mean energy of the middle 80% of its filled states, over all its element's atoms, and its marks are the means around their 10% and 90% points. Its count includes its share of the bonds, so a formally empty shell has one too.", "What a shell has below the lowest energy that is counted, as in the 2s bands of N, O and F, is left out, so its count can be short.", "Energies are from the Fermi level, and states are counted down to −12 eV, or −17 for Ga 4s. A shell may have gaps between its marks, so its centre is a mean and needn't be a level. Weight in a distant band can pull a mark far out, and the centre too.", "Densities of states are of both spins, and are converged to about 5%, except beside narrow peaks and in dips. Those at the Fermi level are averaged over about 0.1 eV, so beside a steep edge they take in its tail.", "The rest of the states lies in shells that aren't named, such as most elements' outer s, or in no orbital, as between the atoms. Most metals' empty p shells aren't projected on, so their neighbours' counts and shares take in part of that weight.", "The empty d shell of Ca is projected on for the shares, and not for the counts.", "The d shells of Ca and La are wide enough to take in part of the neighbours' states, so their weight in the filled states and at the Fermi level can be too high.", "The f shell of La is empty in the free atom, so its count is mixed in from other states, and its weight in the filled states and at the Fermi level depends much on the projection."], "caution": "The crystal's structure or ground state is in some doubt; see the notes after the results.", "values": {"filled_shells": {"La 5d": {"electrons_per_atom": 2.2, "centre_eV": -2.23, "lower_mark_eV": -5.9, "upper_mark_eV": -0.6}, "La 4f": {"electrons_per_atom": 0.2, "centre_eV": -2.77, "lower_mark_eV": -5.7, "upper_mark_eV": -0.5}, "Ga 4s": {"electrons_per_atom": 1.4, "centre_eV": -5.73, "lower_mark_eV": -6.2, "upper_mark_eV": -4.8}, "Ga 4p": {"electrons_per_atom": 3.1, "centre_eV": -1.25, "lower_mark_eV": -2.1, "upper_mark_eV": -0.6}, "O 2p": {"electrons_per_atom": 5.1, "centre_eV": -5.63, "lower_mark_eV": -6.2, "upper_mark_eV": -4.9}}, "states_at_the_fermi_level_per_eV_per_atom": 0.16, "mean_states_per_eV_per_atom_in_ranges_from_the_fermi_level": {"−1.5 to 0 eV": 0.53, "−0.3 to 0 eV": 0.11, "0 to 0.3 eV": 0.25, "0 to 1.5 eV": 0.75}, "shares_at_the_fermi_level_percent": {"Ca 3d": 45, "La 5d": 37, "Ga 4p": 12, "La 4f": 3, "the rest": 3}, "states_at_the_fermi_level_per_eV_per_atom_of_its_element": {"Ca 3d": 0.18, "La 5d": 0.29, "La 4f": 0.023, "Ga 4s": 0.001, "Ga 4p": 0.095, "O 2p": 0.002}}, "structure": {"cell": {"a": 4.774, "c": 5.04}, "sites": [["Ca", "2e", 0, 0.5, 0.5], ["La", "1a", 0, 0, 0], ["Ga", "1c", 0.5, 0.5, 0], ["O", "1b", 0, 0, 0.5]], "relaxed_in": "r²SCAN", "starting_structure": "a calculated one from the Alexandria database"}, "ground_state": {"method": "r²SCAN", "program": "our DFT code", "energy_above_hull_meV_per_atom": 57, "magnetic_order": "none"}, "notes_on_the_results": {"notes": ["Within 1.5 eV of the Fermi level the density of states, per eV and atom and averaged over about 0.1 eV, is highest (1.42) at the upper end of that range. Within 1.5 eV of the Fermi level it is lowest (0.100) at −0.15 eV.", "The remaining notes are on the crystal's structure and ground state.", "The ground state's bands, in r²SCAN, touch or overlap only slightly, and that functional can close a real gap."]}, "run_times": {"this_property": ["Our DFT code, r²SCAN single point with density of states, 2 runs (5 atoms, 448 k-points, 2,548-point k-mesh for the density of states): 33 to 40 s each on 4 vCPUs.", "Of these, the runs added for the analysis of the shells (methods run: r²SCAN) used 2.2 vCPU-minutes.", "Of these, the runs added for the analysis of the Fermi level (methods run: r²SCAN) used 2.7 vCPU-minutes.", "A calculation may also rest on runs that weren't added for it."]}}